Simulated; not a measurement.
{"formula": "BaMg2Rh", "space_group": "Cmcm", "property": "plasma frequency and Fermi velocity", "method": {"name": "r²SCAN", "program": "The DFT code and BoltzTraP2 26.3.1", "known_error": "In our tests on 28 metals, its plasma frequencies missed the measured ones by 13% in the median and were mostly too high, most of all in the magnets Fe and FeSn, at 1.7 and 2.6 times the measured."}, "notes": ["BoltzTraP2 interpolated the bands from 172 irreducible k-points. The sums over the Fermi surface are at 300 K, without spin–orbit coupling. The plasma frequency is Drude's, unscreened. All electrons are taken to have one mean free path λ, which isn't calculated. Correlations that make electrons heavier are left out."], "values": {"plasma_frequency_eV": 3.55, "rms_fermi_velocity_1e5_m_per_s": 4.64, "resistivity_times_mean_free_path_1e-16_ohm_m2": 19.6, "lowest_plasma_frequency_eV": 2.97, "highest_plasma_frequency_eV": 3.95, "resistivity_times_mean_free_path_along_best_axis_1e-16_ohm_m2": 17.2, "resistivity_times_mean_free_path_along_worst_axis_1e-16_ohm_m2": 24.6}, "structure": {"cell": {"a": 4.452, "b": 11.738, "c": 8.066}, "sites": [["Ba", "4c", 0, 0.0475, 0.25], ["Mg", "8f", 0, 0.3204, 0.0641], ["Rh", "4c", 0, 0.7781, 0.25]], "relaxed_in": "r²SCAN", "starting_structure": "a calculated one from the Alexandria database"}, "ground_state": {"method": "r²SCAN", "program": "dft", "energy_above_hull_meV_per_atom": 26, "magnetic_order": "none"}, "notes_on_the_results": {"notes": ["The plasma frequency is 3.95 eV along c, 3.67 along a and 2.97 along b, with a root mean square of 3.55. On their own k-mesh, these sums have 0.59 states per eV and atom at the Fermi level.", "The resistivity times λ is 17.2 × 10⁻¹⁶ Ω m² along c, 18.4 along a and 24.6 along b, with a harmonic mean of 19.6."]}, "run_times": {"this_property": ["r²SCAN single point with band energies (8 atoms, 240 k-points, bands at 83 k-points): 25 s on 4 vCPUs (AMD EPYC).", "r²SCAN single point with band energies, 2 runs (8 atoms, 240 k-points): 9 s (bands at 172 k-points) and 18 s (bands at 320 k-points) on 16 vCPUs (AMD EPYC).", "BoltzTraP2, band interpolation and Boltzmann transport, 2 runs (8 atoms, 6 bands): 3 s (83 irreducible k-points) and 3 s (172 irreducible k-points) on 4 vCPUs (AMD EPYC).", "Together these used 9.3 vCPU-minutes."]}}